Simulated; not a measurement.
{"formula": "BiGaTe", "space_group": "Cm", "property": "spin–orbit splittings at the band edges", "method": {"name": "r²SCAN with spin–orbit coupling", "program": "dft", "known_error": "In our tests on 11 semiconductors with no atom heavier than tellurium, r²SCAN's split-off energies were typically 5% under the measured ones (in Carrier and Wei, arXiv:cond-mat/0403409), while its gaps are usually too narrow, and its spin splittings have had only one test against measurement (Sakano et al., arXiv:1205.3005)."}, "notes": ["The bands, and so the gap, were made self-consistent with spin–orbit coupling, with no atom moved.", "The remaining notes are on the crystal's structure and ground state.", "Without spin–orbit coupling, the gap in r²SCAN+rVV10 of a compound of Pb, Bi or Po can be far wider than the real one, as it is in PbTe and Bi₂Te₃.", "With spin–orbit coupling a gap in r²SCAN+rVV10 is usually too narrow, so it needn't be nearer the real one than the gap without."], "structure": {"cell": {"a": 12.845, "b": 4.24, "c": 7.485, "beta": 114.08}, "sites": [["Bi", "2a", 0, 0, 0], ["Bi", "2a", 0.3316, 0, 0.7766], ["Ga", "2a", 0.103, 0, 0.7369], ["Ga", "2a", 0.3358, 0, 0.4128], ["Te", "2a", 0.5561, 0, 0.489], ["Te", "2a", 0.7542, 0, 0.1849]], "relaxed_in": "r²SCAN+rVV10", "starting_structure": "a calculated one from the Alexandria database"}, "values": {"r²SCAN_gap_without_the_coupling_eV": 0.36, "r²SCAN_gap_with_the_coupling_eV": 0.0}, "ground_state": {"method": "r²SCAN+rVV10", "program": "dft", "energy_above_hull_meV_per_atom": 85, "magnetic_order": "none"}, "notes_on_the_results": {"notes": ["With the coupling any gap is under 0.05 eV in this functional, so there are no band edges to tell of.", "HSE06 with the coupling keeps a gap, of 0.08 eV.", "The remaining notes are on the crystal's structure and ground state.", "Spin–orbit coupling takes the ground state's density of states at the Fermi level from 0.00 to 0.03 per eV per atom."]}, "run_times": {"this_property": ["r²SCAN single point, 2 runs (6 atoms): 12 s (60 k-points) and 14 s (200 k-points) on 4 vCPUs (Intel Xeon).", "r²SCAN single point with band energies (6 atoms, 120 k-points, bands at 217 k-points): 10 s on 16 vCPUs (AMD EPYC).", "r²SCAN single point with band energies, 3 runs (6 atoms, 120 k-points): from 17 s (bands at 30 k-points) to 25 s (bands at 73 k-points) on 4 vCPUs (Intel Xeon), summing to 66 s.", "r²SCAN+SOC single point with band energies (6 atoms, 100 k-points, with a search for the band edges over many further k-points): 31 s on 16 vCPUs (Intel Xeon).", "Together these used 17 vCPU-minutes."]}}